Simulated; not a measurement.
{"formula": "NaAsF6", "space_group": "R-3", "property": "large polarons", "method": {"name": "r²SCAN, by Fröhlich's model and Feynman's solution of it, from the band masses, the Born charges and the vibrations at Γ", "program": "dft", "known_error": "In our tests on six simple semiconductors and halides, the electrons' coupling lay within 20% of the value that follows from measurements in five (listed by Devreese, arXiv:cond-mat/0004497) and was half of it in CuCl (whose measured phonon we took from memory), and holes, edges of d or f bands and compounds of Pb, Bi or Po weren't tested."}, "notes": ["Spin–orbit coupling is left out. Where an edge is made of the levels of As, other than s levels, it can change that carrier's mass severalfold, and the other values change with the mass.", "Masses are in electron masses, at the polar phonons' energy from each band edge, and α is the Fröhlich coupling. The model leaves out short-range forces, which can trap a carrier whatever its α.", "Here k is in the reciprocal vectors of the cell that is given.", "The remaining notes are on the crystal's structure and ground state.", "The gap of a halide in r²SCAN is typically 25 to 35% too narrow, by our tests."], "caution": "Some of these results are doubtful; see the notes after them.", "structure": {"cell": {"a": 5.154, "c": 14.157}, "sites": [["Na", "3a", 0, 0, 0], ["As", "3b", 0, 0, 0.5], ["F", "18f", 0.0112, 0.2806, 0.571]], "relaxed_in": "r²SCAN", "starting_structure": "a calculated one from the Materials Project"}, "values": {"electron_frohlich_coupling": 4.36, "electron_polaron_binding_meV": 228, "electron_polaron_mass_m_e": 2.8, "hole_frohlich_coupling": 21.8, "hole_polaron_binding_meV": null, "hole_polaron_mass_m_e": null, "mean_longitudinal_polar_phonon_meV": 49}, "ground_state": {"method": "r²SCAN", "program": "dft", "energy_above_hull_meV_per_atom": 0, "magnetic_order": "none"}, "notes_on_the_results": {"notes": ["ε∞ is 1.85 and ε₀ is 3.54, and 1/ε∞ − 1/ε₀, as a mean over directions, is 0.259. The longitudinal polar modes that screen most lie between 26 and 92 meV. One mean stands for them only roughly.", "Electrons, at Γ: the conductivity mass is 0.95, and α uses ⟨√m⟩² = 0.95. Summed over the polar modes, α is 4.36, and with a mean phonon of 49 meV the length √(ħ/2mω) is 9.0 Å. The polaron is bound by 228 meV, and its mass is 2.8.", "Holes, at the zone-boundary point k = (0, 0.5, 1): the conductivity mass is 22, and α uses ⟨√m⟩² = 24. Summed over the polar modes, α is 21.83, and with a mean phonon of 49 meV the length √(ħ/2mω) is 1.8 Å. The polaron is bound by 2620 meV, and its mass is 120000. The polaron's binding and mass count as no value, since so strongly coupled a carrier may well trap itself and hop, which a large polaron's model doesn't describe."]}, "run_times": {"this_property": ["r²SCAN DFPT Γ-point phonons, permittivity and Born charges with their ground state (8 atoms, 98 k-points, further k-points of its own for the field's response): 13 s on 16 vCPUs (AMD EPYC).", "r²SCAN single point with band energies, 2 runs (8 atoms, 98 k-points): 11 s (bands at 77 k-points) and 18 s (bands at 189 k-points) on 4 vCPUs (AMD EPYC).", "Together these used 5.4 vCPU-minutes."]}}